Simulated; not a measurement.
{"formula": "Sr4N2I", "space_group": "R-3m", "property": "relaxed structure and formation energy", "method": {"name": "r²SCAN+rVV10", "program": "dft", "known_error": "On layered crystals in our tests, it missed measured formation enthalpies by 0.08 eV per atom and volumes by 1.9% on average. Its competing phases and elements may have used any of our builds. Put on one zero, their energies agreed within 0.13 meV per atom in nine of ten, but about one magnetic run in fifty ended in another state."}, "notes": ["A learned potential took the relaxation's first steps, and DFT finished it. No distortion of lower symmetry was looked for, except any that an order of spins or orbitals brings, so the crystal may be unstable against one.", "The values with spin–orbit coupling rest on a further run, with no atom moved. All the others leave it out.", "The hull is built from a list of measured and predicted phases of these elements, in the same method. Most of those were relaxed by a learned potential and then loosely by DFT, which in a few left the potential's cell as it was.", "The states at the Fermi level are averaged over about 0.1 eV.", "A label such as Sr1 counts that element's sites, in the structure's order.", "The formation energy is relative to fcc Sr (ferromagnetic in r²SCAN+rVV10, unlike the real metal; the moments lower that metal by about 8 meV per Sr atom), N₂ molecules and solid I₂.", "Our list of phases has no other structure of this formula, so none was compared."], "values": {"formation_energy_eV_per_atom": -1.071, "energy_above_hull_meV_per_atom": 11, "cohesive_energy_eV_per_atom": 3.76, "band_gap_eV": 0.0, "states_at_fermi_level_per_eV_per_atom": 0.13, "unenhanced_sommerfeld_coefficient_mJ_per_K2_per_mol_of_atoms": 0.31, "density_g_per_cm3": 4.28, "volume_Å3_per_atom": 28.01, "magnetic_order": "none", "formation_energy_with_spin_orbit_eV_per_atom": -1.067, "band_gap_with_spin_orbit_eV": 0.0, "states_at_fermi_level_with_spin_orbit_per_eV_per_atom": 0.13, "dimensions_of_bonding": 2, "is_polar": false, "nearest_neighbours_Å": {"Sr–N": 2.62, "Sr–I": 3.42}, "neighbours": {"Sr1": "3 N at 2.63 Å [SrN₃, with angles of 96°]", "Sr2": "3 N at 2.62 Å and 3 I at 3.42 Å [SrN₃I₃ octahedron, angles 70 to 97°]", "N": "6 Sr (3 at 2.62 and 3 at 2.63 Å)", "I": "6 Sr at 3.42 Å"}, "shortest_distances_of_other_pairs_Å": {"Sr–Sr": 3.5}, "lowest_mixture_of_other_formulas": [{"formula": "Sr2NI", "space_group": "R-3m", "share_of_atoms": 0.571, "formation_energy_eV_per_atom": -1.35, "structure_is_from": "the Materials Project"}, {"formula": "Sr2N", "space_group": "R-3m", "share_of_atoms": 0.429, "formation_energy_eV_per_atom": -0.724, "structure_is_from": "the Materials Project"}], "energy_above_that_mixture_meV_per_atom": 11}, "structure": {"cell": {"a": 3.92, "c": 44.203}, "sites": [["Sr", "6c", 0, 0, 0.1184], ["Sr", "6c", 0, 0, 0.2753], ["N", "6c", 0, 0, 0.4214], ["I", "3a", 0, 0, 0]], "relaxed_in": "r²SCAN+rVV10", "before_relaxation": {"source": "a calculated one from the Alexandria database", "space_group": "R-3m", "cell": {"a": 3.956, "c": 44.616}, "sites": [["Sr", "6c", 0, 0, 0.1189], ["Sr", "6c", 0, 0, 0.2749], ["N", "6c", 0, 0, 0.4219], ["I", "3a", 0, 0, 0]]}}, "notes_on_the_results": {"notes": ["Through its 3 N, Sr1 shares edges with 3 Sr, and corners with 9 Sr (Sr–N–Sr 96 to 180°). Through its 3 N and 3 I, Sr2 shares edges with 12 Sr, and corners with 6 Sr (Sr–N/I–Sr 180°).", "The strongest bonds, judged by their lengths, form layers, and the shortest contact between those is Sr–Sr at 4.83 Å.", "The relaxed crystal is itself among the listed phases, one from Alexandria.", "No moments survive from a start with parallel spins."]}, "run_times": {"relaxation_and_ground_state": ["The learned potential PET-MAD, first guess at the structure, which DFT may not use (7 atoms): 16 s on 4 vCPUs (Intel Xeon).", "r²SCAN+rVV10 single point, 3 runs (7 atoms): from 3 s (196 k-points, light settings) to 5 s (64 k-points, spin-polarised) on 4 vCPUs (AMD EPYC), summing to 12 s.", "r²SCAN+rVV10 relaxation, 2 runs (7 atoms): 5 s (578 k-points, 3 steps) and 10 s (200 k-points, 6 steps) on 16 vCPUs.", "r²SCAN+rVV10 single point with band energies (7 atoms, 256 k-points, bands at 148 k-points): 11 s on 16 vCPUs (Intel Xeon).", "r²SCAN+rVV10 single point with density of states (7 atoms, 121 k-points, 968-point k-mesh for the density of states): 4 s on 16 vCPUs (AMD EPYC).", "r²SCAN+rVV10+SOC single point with density of states (7 atoms, 121 k-points, 968-point k-mesh for the density of states): 14 s on 16 vCPUs (Intel Xeon).", "Together these used 14 vCPU-minutes."]}}